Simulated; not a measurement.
{"material": "amorphous Sn₂₈Zn₂₇In₂₃Mg₂₂ oxide", "family": "amorphous oxide semiconductors", "design": {"base": "Zn", "second": "Sn", "second_percent": 28, "third": "In", "third_percent": 23, "fourth": "Mg", "fourth_percent": 22}, "nominal_atomic_percent": {"In": 9.6, "Mg": 9.19, "O": 58.25, "Sn": 11.69, "Zn": 11.27}, "method": "One cell of this glass, which learned potentials quenched from the melt and DFT then relaxed. One cell's values scatter about the glass's. Springs kept the hot anions from pairing. So fast a quench leaves more disorder than a real glass has, and the composition may really crystallise or unmix. VASP then calculated the cells in r²SCAN+rVV10 at one k-point, without spin. A cell counts as relaxed if no force is over 0.15 eV/Å. A learned potential proposes how the ions follow a strain or a field, and directions in which it slides are pinned. That can leave one cell's modulus a fifth too high. The moduli are Voigt's averages, an upper bound. Neighbours are counted within 1.32 times the cation's usual distance to its three nearest anions, and their means are over the cations. The mean bond length averages each kind of bond's median. The formation energy is from the elements' crystals and molecules, whose runs had their own cutoff and k-meshes, with no correction. The electrons' responses are plain r²SCAN's. ε∞ is from our DFT code, by perturbation theory on a 3×3×3 mesh, with the cells as VASP had relaxed them. The ions' part of κ is VASP's, with Born charges from a finite field at one k-point. The spectrum is VASP's, of independent electrons on a 3×3×3 mesh, with the empty bands raised by HSE06's shift. Tauc's line is fitted where α is 30,000 to 200,000 per cm, and no gap is given where it ends well below the cells' lowest transitions. The index is at 633 nm, from our DFT code's ε∞, with that spectrum's dispersion.", "check_against_measurements": {"summary": "Against measurements on dense films and bulk glasses of oxides and oxynitrides, this method's mean error, and its root-mean-square error in a change, were: density 1% low and 5% (45 cases); Young's modulus 18% low and 21% (29 cases); index 1% high and 3% (34 cases); dielectric constant κ 3% low and 37% (76 cases); Tauc gap 13% low and 23% (31 cases, and 1 with no value). Over amorphous materials of all sorts, they were 1% high and 2% for 50 bond lengths, and 1% high and 13% for 53 coordination numbers. No formation energy or thermal conductivity was compared. Those cases had ε∞ from VASP's finite field at one k-point, so the index and κ with our DFT code's ε∞ haven't been compared with measurements.", "properties": {"density": {"bar": "met", "least_change_taken_as_resolved": "12%"}, "Young's modulus": {"bar": "missed, with an error in a change of 21% (23% among films), against a bar of 11% and 64% for predicting no change", "least_change_taken_as_resolved": "26%"}, "refractive index": {"bar": "missed, with an error in a change of 4.1% among films, against a bar of 3.5% and 19% for predicting no change", "least_change_taken_as_resolved": "7%"}, "dielectric constant κ": {"bar": "missed, with an error in a change of 37% (45% among films), against a bar of 15% and 90% for predicting no change", "least_change_taken_as_resolved": "57%"}, "mean bond length": {"bar": "missed, with an error in a change of 2.7% among films, against a bar of 2% and 22% for predicting no change", "least_change_taken_as_resolved": "4%"}, "mean coordination number": {"bar": "missed, with an error in a change of 13% (15% among films), against a bar of 10% and 69% for predicting no change", "least_change_taken_as_resolved": "17%"}}}, "atoms_in_the_cell": {"In": 10, "Mg": 9, "O": 59, "Sn": 12, "Zn": 11}, "density_g_per_cm3": 6.006, "youngs_modulus_gpa": 117.398, "mean_coordination": 5.214, "mean_bond_length_angstrom": 2.066, "formation_energy_ev_per_atom": -1.932, "static_dielectric_constant": 14.13, "refractive_index": 2.092, "bulk_modulus_gpa": 111.324, "shear_modulus_gpa": 44.327, "electronic_dielectric_constant": 4.158, "hse06_gap_between_levels_at_gamma_ev": 2.493, "failures": [], "structure_from_the_learned_potential": {"cubic_cell_side_angstrom": 10.734, "positions_angstrom": {"In": [[7.375, 3.091, 3.155], [7.528, 0.189, 2.018], [6.946, 6.232, 6.216], [8.782, 3.011, 0.118], [4.152, 6.693, 5.227], [4.111, 1.465, 8.161], [1.342, 7.014, 6.757], [10.355, 10.173, 5.031], [7.738, 6.022, 2.228], [5.214, 8.08, 1.024]], "Mg": [[10.383, 2.744, 2.82], [4.297, 4.839, 2.268], [5.475, 9.484, 7.022], [3.656, 10.525, 0.025], [10.712, 5.408, 1.091], [1.827, 10.195, 8.1], [2.811, 7.069, 10.018], [3.517, 4.571, 7.852], [0.247, 7.916, 9.489]], "O": [[8.661, 5.337, 5.19], [1.147, 3.758, 1.645], [3.715, 3.419, 3.605], [3.763, 10.324, 7.28], [6.563, 6.557, 0.294], [3.037, 0.739, 4.143], [8.292, 10.42, 3.996], [8.754, 1.902, 1.921], [9.246, 7.735, 8.722], [5.229, 0.746, 9.949], [8.912, 0.065, 6.586], [0.272, 2.494, 6.896], [0.968, 6.118, 10.105], [2.993, 9.398, 1.871], [6.462, 1.475, 7.403], [6.067, 1.64, 1.944], [8.655, 3.216, 7.596], [1.331, 0.028, 6.188], [10.669, 10.417, 8.699], [2.243, 3.78, 9.154], [9.191, 6.876, 0.791], [6.241, 4.677, 2.53], [0.054, 8.16, 5.681], [3.633, 6.742, 1.25], [8.868, 9.761, 0.993], [2.815, 5.669, 6.418], [4.01, 3.677, 0.638], [6.057, 6.948, 4.201], [6.043, 10.127, 5.323], [0.6, 1.053, 1.13], [8.593, 1.07, 9.797], [4.219, 8.707, 10.078], [6.277, 9.206, 2.355], [5.27, 7.555, 6.775], [2.953, 8.323, 4.624], [6.868, 3.528, 10.141], [0.469, 1.205, 3.882], [8.008, 8.049, 5.892], [6.743, 9.205, 8.482], [5.849, 4.435, 6.309], [0.038, 2.71, 9.98], [4.172, 6.028, 9.101], [0.6, 3.695, 4.565], [1.833, 8.167, 8.399], [7.076, 5.686, 8.288], [3.147, 1.264, 1.422], [3.247, 2.618, 6.473], [9.127, 4.406, 2.119], [0.654, 6.828, 2.375], [0.506, 9.408, 3.174], [0.002, 5.318, 7.213], [6.042, 2.07, 4.518], [0.512, 9.006, 0.328], [9.364, 4.856, 9.97], [8.644, 7.683, 3.252], [3.099, 5.91, 3.565], [8.681, 2.489, 4.798], [2.504, 0.923, 9.526], [4.844, 3.363, 8.614]], "Sn": [[1.631, 1.951, 5.459], [1.787, 0.196, 2.566], [7.015, 8.739, 4.226], [0.394, 4.472, 8.979], [2.081, 2.584, 0.15], [8.184, 6.467, 9.761], [9.77, 3.846, 5.972], [6.736, 3.545, 8.01], [10.228, 0.029, 10.571], [7.366, 0.99, 5.577], [2.439, 7.647, 2.741], [10.081, 8.348, 1.871]], "Zn": [[9.788, 1.355, 7.96], [5.232, 7.586, 8.729], [1.977, 4.336, 3.388], [9.527, 7.007, 4.963], [4.68, 3.306, 5.273], [5.105, 4.837, 10.227], [8.487, 9.052, 7.544], [5.422, 2.35, 0.257], [3.119, 10.033, 5.462], [6.915, 0.264, 9.169], [4.433, 1.686, 3.03]]}}, "structure_relaxed_by_dft": {"cubic_cell_side_angstrom": 10.719, "positions_angstrom": {"In": [[7.357, 3.083, 3.154], [7.522, 0.187, 2.003], [6.937, 6.222, 6.201], [8.768, 3.011, 0.125], [4.146, 6.679, 5.223], [4.104, 1.462, 8.151], [1.331, 7.002, 6.759], [10.342, 10.157, 5.023], [7.729, 6.016, 2.223], [5.205, 8.068, 1.022]], "Mg": [[10.367, 2.738, 2.816], [4.286, 4.834, 2.266], [5.471, 9.482, 7.024], [3.647, 10.503, 0.025], [10.702, 5.402, 1.09], [1.828, 10.176, 8.081], [2.809, 7.056, 10.008], [3.511, 4.566, 7.853], [0.251, 7.918, 9.478]], "O": [[8.639, 5.326, 5.162], [1.145, 3.759, 1.644], [3.707, 3.413, 3.598], [3.754, 10.306, 7.275], [6.549, 6.537, 0.292], [3.039, 0.738, 4.137], [8.281, 10.408, 3.986], [8.748, 1.895, 1.924], [9.245, 7.722, 8.696], [5.222, 0.737, 9.944], [8.903, 0.064, 6.576], [0.27, 2.496, 6.896], [0.965, 6.113, 10.087], [2.999, 9.381, 1.875], [6.452, 1.46, 7.399], [6.062, 1.636, 1.944], [8.635, 3.206, 7.576], [1.328, 0.027, 6.179], [10.651, 10.379, 8.681], [2.236, 3.78, 9.145], [9.182, 6.868, 0.781], [6.23, 4.672, 2.521], [0.067, 8.145, 5.654], [3.633, 6.725, 1.256], [8.859, 9.745, 0.978], [2.811, 5.664, 6.421], [4.002, 3.688, 0.637], [6.039, 6.938, 4.177], [6.032, 10.111, 5.318], [0.599, 1.054, 1.138], [8.583, 1.071, 9.783], [4.203, 8.693, 10.067], [6.263, 9.204, 2.347], [5.269, 7.553, 6.754], [2.957, 8.311, 4.617], [6.856, 3.527, 10.134], [0.472, 1.206, 3.878], [7.996, 8.036, 5.879], [6.735, 9.171, 8.486], [5.838, 4.432, 6.3], [0.035, 2.699, 9.969], [4.171, 6.02, 9.087], [0.585, 3.688, 4.557], [1.84, 8.158, 8.392], [7.076, 5.669, 8.266], [3.144, 1.265, 1.416], [3.24, 2.61, 6.47], [9.117, 4.399, 2.111], [0.649, 6.819, 2.374], [0.505, 9.397, 3.169], [10.715, 5.309, 7.19], [6.026, 2.07, 4.517], [0.531, 8.997, 0.336], [9.343, 4.849, 9.941], [8.628, 7.678, 3.244], [3.09, 5.899, 3.567], [8.666, 2.486, 4.796], [2.492, 0.92, 9.512], [4.832, 3.355, 8.606]], "Sn": [[1.625, 1.95, 5.46], [1.789, 0.195, 2.565], [7.001, 8.729, 4.215], [0.385, 4.462, 8.96], [2.084, 2.591, 0.148], [8.171, 6.467, 9.739], [9.75, 3.843, 5.959], [6.722, 3.541, 8.003], [10.226, 0.035, 10.554], [7.356, 0.988, 5.568], [2.435, 7.634, 2.74], [10.063, 8.339, 1.866]], "Zn": [[9.768, 1.349, 7.948], [5.22, 7.582, 8.709], [1.966, 4.332, 3.397], [9.515, 6.998, 4.951], [4.665, 3.306, 5.268], [5.13, 4.86, 10.233], [8.485, 9.046, 7.531], [5.403, 2.351, 0.263], [3.132, 10.018, 5.451], [6.911, 0.259, 9.167], [4.432, 1.675, 3.032]]}}, "run_times": ["r²SCAN response to a field in our DFT code, 4 runs (101 to 105 atoms): 28 to 34 s each on one H100."]}